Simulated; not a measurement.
{"material": "amorphous SiO₂/largely crystalline HfO₂ with an oxide layer of 50% P and 50% V, at 10.9×10¹⁴ cations/cm²", "family": "thinner and thicker dipole layers between amorphous silica and largely crystalline hafnia", "design": {"dopant": "P", "codopant": "V", "share": 50, "cations": 12}, "added_cations_1e14_per_cm2": {"P": 5.44, "V": 5.44}, "method": "Learned potentials made this structure. NEP89 quenched the two films, and PET-MAD relaxed them, and then, with every mass set to 25 u, melted the middle of the stack at 5000 K, held it at 3200 K for 4.5 ps, cooled it to 1400 K in 9 ps and then to 100 K, and relaxed it. r²SCAN at 500 eV (PAW, Γ point, dipole correction) then relaxed it for up to 12 steps, towards 0.12 eV/Å. Atoms tagged 0 stayed where the potentials put them, and those tagged 2 moved as one body. The undoped stacks' and crystalline oxides' values were calculated beforehand in the DFT code, with the same PAW files. A threshold shift is the vacuum step of a blank, which is the same stack with a layer of HfO₂, less this stack's. In trials with P alone, at eight cations a cell, no chain of bonds joined the silica to the hafnia in 3 of 16 cells. The shift of such a cell is that of two separate faces with the oxide between them, and not of a bonded gate stack. The blank's layer has as many cations as this one. What HSE06 adds to the blank is taken from a blank with eight. No cell was tested for whether bonds still join the silica to the hafnia.", "check_against_measurements": "At this dose the method failed its check. With La, Al and Y, mean shifts from the blank were 0.37 V off, where predicting no shift gives 0.29, though the three came out in the measured order. From the stack with no layer, which wasn't the check's zero, they were 0.20 V off. The measured values were interpolated or scaled from other doses, and the other elements and quantities are unchecked at this one. No measured shift was compared for P. No measured shift was compared for V.", "limits": "There is no silicon channel, gate metal or fixed charge, and the layer was put at the interface by hand. The potentials have no explicit long-range electrostatics. PET-MAD's energies favour large dipoles more than r²SCAN's do, so it probably exaggerates differences between layers. The slab's free faces can set its gap. The melt's height is fixed by an assumed volume for each oxide, which the added thickness mostly repeats.", "note": "This is one small glass. Its step scatters from glass to glass by 0.6 to 1.2 V, depending on the layer, so only the mean of many is a prediction. A state's shares are as the DFT code divides it among the atoms, and another division would give other shares.", "zero_of_the_shifts": "The blank only adds HfO₂ to HfO₂, which should shift nothing, yet its vacuum step lies 0.41 ± 0.05 V from that of the stack with no layer, for an unknown cause. So the zero of these shifts is unsure by about that much, and those from the blank were mostly more negative than the measured ones.", "r2SCAN": {"vacuum_step_hafnia_less_silica_eV": -0.68, "slab_gap_eV": 1.836, "highest_filled_state_shares": {"O": 0.95, "Si": 0.0, "Hf": 0.05, "P": 0.0, "V": 0.0}, "lowest_empty_state_shares": {"O": 0.24, "Si": 0.01, "Hf": 0.0, "P": 0.01, "V": 0.73}, "threshold_shift_V": -1.258, "largest_force_left_eV_per_angstrom": 0.086, "dopants": {"P": {"effective_coordination_number": 3.88, "oxygen_bond_angstrom": 1.533, "share_of_its_oxygens_on_Si": 0.09, "share_of_its_oxygens_on_Hf": 0.41}, "V": {"effective_coordination_number": 3.74, "oxygen_bond_angstrom": 1.717, "share_of_its_oxygens_on_Si": 0.17, "share_of_its_oxygens_on_Hf": 0.29}}, "Si_O_Si_bridges": 45, "oxygens_on_one_Si": 6, "O_O_bonds": 0}, "structure_from_the_learned_potentials": {"cell_angstrom": [10.5, 10.5, 32.0], "elements": "O O Si O O O O Si O O O Si O O O Si O Si Si O O O O O O O Si O Si Si O O O Si O O Si O Si O Si O O O O Si O O Si O Si O O O O Si O O Si O O Si Si O O Si Si O Si Si O O O Hf O Hf O Hf Hf Hf Hf Hf O O O O O Hf O O O O O O O Hf O Hf O Hf O Hf O O Hf O Hf O Hf O O O Hf O O O O Hf O O O O O Hf O Hf Hf O O O Hf O Hf O O O O Hf O Hf O O O O P O P V V O O O O O V O O O O O O O O O O O P O O O O V O P P O O V O O O O P O V O", "tags": "011101100111100111110100110110010101000001100110000011000111101100001101111222121222221211121211222122211122121111222122121211211211111122222121111111111111111111111111111111111111111111", "positions_angstrom": [[8.967, 6.445, 8.316], [0.022, 9.929, 12.593], [0.344, 3.1, 11.651], [5.053, 6.552, 10.065], [9.405, 0.626, 8.202], [9.212, 6.53, 12.523], [5.964, 1.501, 13.215], [9.169, 3.607, 6.447], [5.308, 5.463, 5.488], [0.63, 6.142, 14.477], [8.079, 8.853, 12.774], [7.948, 7.412, 12.053], [4.281, 8.239, 11.96], [7.286, 8.563, 8.079], [1.901, 3.538, 7.729], [1.16, 0.32, 11.854], [8.691, 10.431, 10.776], [1.996, 4.301, 9.15], [9.794, 10.316, 9.572], [3.145, 9.426, 9.898], [4.008, 9.13, 7.568], [3.566, 4.716, 9.28], [6.119, 5.39, 7.921], [0.86, 5.498, 8.989], [5.311, 10.469, 11.218], [9.387, 2.53, 11.15], [3.455, 10.267, 8.564], [8.692, 4.674, 10.179], [3.884, 9.662, 11.336], [6.698, 5.622, 6.369], [3.082, 10.198, 5.406], [0.723, 0.251, 10.246], [2.336, 0.606, 7.74], [8.926, 10.18, 12.381], [7.866, 4.524, 6.022], [1.077, 1.858, 12.356], [9.377, 0.523, 6.575], [7.292, 7.122, 6.013], [1.704, 3.716, 6.126], [3.676, 7.601, 5.273], [1.979, 0.696, 6.145], [2.678, 10.345, 12.18], [6.486, 6.785, 12.371], [3.804, 6.419, 7.453], [4.608, 0.813, 9.086], [5.608, 2.886, 12.48], [6.993, 2.081, 10.005], [8.884, 2.026, 6.122], [8.414, 7.812, 8.99], [9.402, 3.874, 8.032], [4.685, 5.792, 8.644], [0.396, 0.261, 5.997], [1.372, 3.509, 10.427], [4.602, 3.623, 13.536], [2.661, 4.949, 5.563], [9.754, 5.168, 8.937], [0.123, 4.007, 5.764], [0.067, 4.308, 12.688], [7.985, 3.262, 10.747], [6.953, 3.71, 11.969], [7.866, 7.555, 10.456], [7.172, 8.71, 6.445], [9.935, 5.52, 13.574], [4.752, 2.521, 11.152], [8.358, 9.813, 6.076], [4.127, 9.036, 5.952], [3.829, 6.07, 5.87], [2.122, 2.226, 5.569], [5.028, 6.853, 11.674], [5.512, 1.341, 10.307], [5.762, 9.239, 5.779], [9.748, 8.756, 9.101], [0.296, 4.194, 22.982], [7.453, 1.549, 20.054], [3.111, 7.261, 18.647], [3.919, 9.305, 25.192], [0.417, 5.423, 26.672], [2.166, 1.468, 26.296], [0.353, 2.864, 21.28], [7.414, 4.061, 25.202], [5.625, 5.288, 22.431], [2.167, 6.72, 26.3], [9.157, 5.471, 24.721], [7.419, 7.868, 26.727], [9.155, 0.22, 24.709], [0.417, 7.866, 26.723], [4.341, 9.347, 23.043], [0.416, 4.057, 25.198], [7.382, 9.561, 23.12], [7.394, 6.926, 16.3], [7.566, 1.567, 22.308], [5.67, 8.19, 24.912], [2.503, 2.012, 16.609], [2.166, 5.47, 24.717], [9.389, 4.417, 20.929], [0.589, 0.316, 19.271], [7.414, 2.616, 26.725], [7.416, 9.306, 25.193], [9.163, 2.944, 24.909], [9.216, 5.635, 22.625], [9.166, 8.19, 24.909], [0.415, 9.306, 25.194], [7.411, 0.174, 26.667], [0.799, 8.519, 19.243], [7.184, 8.034, 20.747], [0.4, 9.428, 23.118], [9.162, 1.47, 26.295], [5.665, 2.944, 24.911], [0.502, 8.084, 21.372], [5.668, 5.472, 24.719], [3.822, 1.331, 22.546], [5.118, 4.088, 20.969], [1.999, 0.308, 22.562], [4.76, 0.405, 17.923], [3.918, 0.171, 26.666], [2.168, 2.941, 24.906], [0.417, 2.614, 26.718], [9.078, 0.149, 22.449], [5.664, 0.221, 24.707], [3.917, 7.865, 26.723], [7.444, 4.637, 23.084], [2.167, 8.191, 24.908], [3.593, 6.631, 21.902], [5.668, 6.72, 26.305], [5.532, 1.325, 20.686], [3.883, 2.614, 20.835], [5.664, 1.466, 26.296], [10.197, 9.886, 20.876], [3.307, 10.305, 15.753], [0.408, 0.173, 26.665], [5.858, 0.421, 22.53], [7.605, 10.023, 20.74], [2.123, 5.354, 22.505], [8.984, 7.481, 21.615], [0.875, 0.375, 15.47], [0.267, 1.495, 22.75], [7.413, 5.424, 26.683], [9.165, 6.721, 26.305], [3.913, 2.613, 26.725], [3.917, 4.057, 25.199], [2.164, 0.218, 24.713], [1.818, 1.246, 20.748], [3.916, 5.423, 26.674], [3.872, 4.398, 23.167], [6.997, 8.083, 17.207], [1.932, 10.431, 17.81], [8.395, 0.234, 17.176], [7.236, 5.244, 15.552], [4.9, 10.213, 16.531], [6.018, 0.562, 15.56], [2.154, 3.792, 21.192], [0.992, 2.45, 18.607], [0.935, 6.392, 17.211], [8.49, 1.019, 15.91], [1.376, 5.261, 15.92], [7.134, 7.848, 18.689], [7.384, 0.791, 18.168], [0.409, 4.031, 15.89], [8.932, 5.494, 18.684], [1.297, 6.327, 20.456], [9.521, 1.657, 20.298], [8.709, 5.148, 14.611], [5.578, 5.531, 14.75], [3.088, 5.131, 14.853], [7.336, 5.764, 20.66], [5.1, 8.896, 20.49], [2.01, 0.48, 16.372], [2.407, 4.332, 17.442], [7.968, 9.24, 16.757], [7.166, 4.357, 16.829], [3.482, 2.622, 18.866], [4.12, 8.284, 21.686], [8.446, 0.908, 13.312], [4.311, 5.07, 14.003], [2.304, 2.901, 17.922], [9.713, 0.051, 17.868], [0.557, 6.678, 22.872], [7.235, 1.478, 14.49], [7.249, 3.066, 14.701], [5.577, 8.507, 16.811], [7.521, 3.501, 19.565], [4.15, 5.824, 12.639], [8.263, 4.825, 19.801], [2.425, 9.029, 21.48], [1.558, 7.003, 18.796], [5.93, 7.288, 22.134]]}, "structure_after_r2SCAN": {"cell_angstrom": [10.5, 10.5, 32.0], "elements": "O O Si O O O O Si O O O Si O O O Si O Si Si O O O O O O O Si O Si Si O O O Si O O Si O Si O Si O O O O Si O O Si O Si O O O O Si O O Si O O Si Si O O Si Si O Si Si O O O Hf O Hf O Hf Hf Hf Hf Hf O O O O O Hf O O O O O O O Hf O Hf O Hf O Hf O O Hf O Hf O Hf O O O Hf O O O O Hf O O O O O Hf O Hf Hf O O O Hf O Hf O O O O Hf O Hf O O O O P O P V V O O O O O V O O O O O O O O O O O P O O O O V O P P O O V O O O O P O V O", "tags": "011101100111100111110100110110010101000001100110000011000111101100001101111222121222221211121211222122211122121111222122121211211211111122222121111111111111111111111111111111111111111111", "positions_angstrom": [[8.967, 6.445, 8.316], [0.107, 9.85, 12.541], [0.386, 3.049, 11.59], [5.099, 6.55, 10.048], [9.405, 0.626, 8.202], [9.277, 6.521, 12.517], [6.119, 1.415, 13.23], [9.169, 3.607, 6.447], [5.308, 5.463, 5.488], [0.802, 6.096, 14.334], [8.154, 8.857, 12.794], [8.019, 7.417, 12.065], [4.311, 8.188, 11.957], [7.286, 8.563, 8.079], [1.901, 3.538, 7.729], [1.228, 0.278, 11.821], [8.744, 10.392, 10.751], [2.004, 4.309, 9.139], [9.837, 10.293, 9.542], [3.184, 9.388, 9.884], [4.008, 9.13, 7.568], [3.574, 4.725, 9.279], [6.119, 5.39, 7.921], [0.86, 5.498, 8.989], [5.379, 10.399, 11.176], [9.45, 2.493, 11.027], [3.455, 10.267, 8.564], [8.694, 4.668, 10.171], [3.941, 9.613, 11.314], [6.698, 5.622, 6.369], [3.082, 10.198, 5.406], [0.775, 0.21, 10.21], [2.336, 0.606, 7.74], [9.021, 10.148, 12.343], [7.866, 4.524, 6.022], [1.104, 1.812, 12.309], [9.377, 0.523, 6.575], [7.292, 7.122, 6.013], [1.704, 3.716, 6.126], [3.676, 7.601, 5.273], [1.979, 0.696, 6.145], [2.752, 10.33, 12.149], [6.557, 6.798, 12.373], [3.804, 6.419, 7.453], [4.608, 0.813, 9.086], [5.723, 2.786, 12.494], [7.023, 2.051, 9.962], [8.884, 2.026, 6.122], [8.414, 7.812, 8.99], [9.402, 3.874, 8.032], [4.685, 5.792, 8.644], [0.396, 0.261, 5.997], [1.429, 3.478, 10.399], [4.743, 3.535, 13.561], [2.661, 4.949, 5.563], [9.754, 5.168, 8.937], [0.123, 4.007, 5.764], [0.091, 4.261, 12.608], [8.032, 3.223, 10.703], [7.036, 3.635, 11.959], [7.915, 7.575, 10.471], [7.172, 8.71, 6.445], [10.046, 5.489, 13.515], [4.82, 2.439, 11.194], [8.358, 9.813, 6.076], [4.127, 9.036, 5.952], [3.829, 6.07, 5.87], [2.122, 2.226, 5.569], [5.108, 6.831, 11.658], [5.556, 1.292, 10.292], [5.762, 9.239, 5.779], [9.765, 8.742, 9.054], [0.759, 4.059, 22.718], [7.953, 1.487, 19.838], [3.627, 7.306, 18.384], [4.391, 9.121, 24.918], [0.89, 5.24, 26.398], [2.638, 1.284, 26.022], [0.864, 2.774, 21.017], [7.887, 3.877, 24.928], [6.128, 5.144, 22.162], [2.64, 6.537, 26.026], [9.63, 5.287, 24.447], [7.892, 7.685, 26.453], [9.627, 0.036, 24.435], [0.889, 7.682, 26.449], [4.668, 9.174, 22.868], [0.889, 3.874, 24.924], [7.828, 9.321, 22.742], [7.616, 6.829, 16.214], [8.009, 1.374, 22.07], [6.142, 8.007, 24.638], [2.886, 2.09, 16.389], [2.638, 5.286, 24.443], [10.001, 4.391, 20.598], [1.024, 0.281, 19.022], [7.887, 2.432, 26.451], [7.889, 9.123, 24.919], [9.636, 2.76, 24.635], [9.685, 5.519, 22.342], [9.638, 8.007, 24.634], [0.888, 9.122, 24.92], [7.884, -0.01, 26.393], [1.274, 8.5, 18.983], [7.711, 8.053, 20.632], [0.939, 9.249, 22.866], [9.635, 1.286, 26.021], [6.138, 2.76, 24.637], [1.005, 7.975, 21.108], [6.141, 5.289, 24.445], [4.293, 1.158, 22.252], [5.593, 4.058, 20.643], [2.423, 0.181, 22.277], [4.967, 0.273, 17.862], [4.391, -0.013, 26.392], [2.641, 2.757, 24.632], [0.89, 2.43, 26.444], [9.556, 0.034, 22.187], [6.136, 0.037, 24.433], [4.39, 7.681, 26.449], [7.932, 4.452, 22.812], [2.64, 8.007, 24.634], [3.987, 6.6, 21.77], [6.141, 6.536, 26.031], [6.041, 1.337, 20.435], [4.363, 2.557, 20.599], [6.137, 1.283, 26.022], [10.854, 9.867, 20.706], [3.69, 10.389, 15.488], [0.881, -0.011, 26.391], [6.242, 0.229, 22.19], [8.331, 9.968, 20.388], [2.606, 5.226, 22.28], [9.516, 7.455, 21.4], [1.283, 0.55, 15.105], [0.753, 1.378, 22.504], [7.886, 5.24, 26.409], [9.638, 6.537, 26.03], [4.386, 2.429, 26.451], [4.389, 3.873, 24.925], [2.636, 0.034, 24.439], [2.32, 1.189, 20.482], [4.389, 5.239, 26.4], [4.372, 4.205, 22.868], [7.278, 8.019, 17.096], [2.237, 10.446, 17.448], [8.738, 0.129, 17.0], [7.405, 5.13, 15.516], [5.18, 10.177, 16.435], [6.342, 0.609, 15.605], [2.639, 3.734, 20.921], [1.415, 2.435, 18.436], [1.299, 6.469, 17.0], [8.826, 0.876, 15.702], [1.574, 5.255, 15.778], [7.392, 7.812, 18.584], [7.724, 0.728, 17.962], [0.594, 4.036, 15.887], [9.313, 5.494, 18.397], [1.823, 6.274, 20.141], [10.019, 1.582, 20.072], [8.907, 5.08, 14.62], [5.75, 5.461, 14.706], [3.252, 5.12, 14.777], [7.956, 5.694, 20.549], [5.786, 9.204, 20.648], [2.378, 0.582, 16.06], [2.714, 4.381, 17.308], [8.3, 9.126, 16.627], [7.314, 4.289, 16.822], [3.915, 2.649, 18.628], [4.58, 8.222, 21.475], [8.612, 0.958, 13.19], [4.488, 5.002, 13.961], [2.703, 2.936, 17.738], [10.065, -0.024, 17.681], [1.034, 6.531, 22.577], [7.463, 1.467, 14.447], [7.437, 3.062, 14.669], [5.882, 8.49, 16.661], [8.06, 3.451, 19.381], [4.308, 5.719, 12.584], [8.793, 4.784, 19.565], [2.964, 8.943, 21.105], [2.07, 7.01, 18.54], [6.298, 7.14, 21.77]]}, "run_times": ["melt and quench of 2 cells with the learned potential PET-MAD, 64 runs (186 atoms): 2,482 to 6,458 s each on 4 vCPUs (AMD EPYC, Intel Xeon).", "r²SCAN relaxation, 127 runs (186 atoms): 178 to 1,046 s each on 16 vCPUs (AMD EPYC, Intel Xeon).", "HSE06 single point, 4 runs (186 atoms): 775 to 1,343 s each on 16 vCPUs (AMD EPYC, Intel Xeon)."]}